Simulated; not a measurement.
{"series": "Capture at the levels of v_Si–F_i in 4H-SiC", "what_changes": "the charge", "about": "These values are gathered from the members' own records, and the series may have further members that aren't given here. A pair of members is compared in the methods that have both. The methods disagree on it if two put it in opposite orders, each by more than any stated margin, and it's otherwise too close to tell if one is within that margin. Signs are counted likewise. A percentage is null where the mean size is within the margin. Agreement between methods doesn't show that they're right.", "quantities": [{"quantity": "the level above the valence band, in eV", "methods_and_checks": ["DFT, in supercells of 120 to 224 sites, with the screened hybrid HSE06, r²SCAN with 1/ε∞ of exact exchange (DD-r²SCAN), the middle-range hybrid HISS and plain r²SCAN. Each has its own band edges and its own curves, along the line between the two charges' minima. A small v is a vacancy. HSE06's levels passed their lab check, missing 55 measured ones, mostly in Si, Ge and GaN, by 0.13 eV on average (10% of the gap), while HISS's and r²SCAN's failed it. HSE06's differences within a host missed by 0.14 eV, nearly their own mean size, its only three in oxides were about 0.4 eV too shallow, and no gate oxide or silicon nitride was checked."], "members": [{"member": "(+1/0)", "note": "It lies on the hexagonal site of Si. Its own record has further notes. The search for starts, in HSE06 or r²SCAN, met a state well under its own lowest v_Si–F_i(+1), at this charge or another, in which the host had rearranged further or another defect had formed. That state wasn't taken as a start.", "HSE06": 0.28, "DD-r²SCAN": 0.29, "HISS": 0.37, "r²SCAN": 0.02}, {"member": "(0/-1)", "note": "It lies on the hexagonal site of Si. Its own record has further notes.", "HSE06": 1.87, "DD-r²SCAN": 2.08, "HISS": 2.34, "r²SCAN": 1.44}, {"member": "(-1/-2)", "note": "It lies on the quasi-cubic site of Si. Its own record has further notes.", "HSE06": 2.48, "DD-r²SCAN": 2.64, "HISS": 2.84, "r²SCAN": 2.17}, {"member": "(-2/-3)", "note": "It lies on the quasi-cubic site of Si.", "HSE06": 2.91, "DD-r²SCAN": 3.12, "HISS": 3.31, "r²SCAN": 2.59}], "agreement": {"margin": 0.03, "all methods": {"on_each_member's_sign": {"agree": 3, "disagree": 0}, "on_each_pair's_order": {"agree": 6, "disagree": 0}}, "DD-r²SCAN against HSE06": {"on_each_member's_sign": {"agree": 4, "disagree": 0}, "on_each_pair's_order": {"agree": 6, "disagree": 0}, "mean_difference": 0.148, "mean_absolute_difference_as_percent_of_the_mean_size": 7.8, "mean_absolute_difference_in_changes_between_members_as_percent_of_their_mean_size": 7.6}, "HISS against HSE06": {"on_each_member's_sign": {"agree": 4, "disagree": 0}, "on_each_pair's_order": {"agree": 6, "disagree": 0}, "mean_difference": 0.33, "mean_absolute_difference_as_percent_of_the_mean_size": 17.5, "mean_absolute_difference_in_changes_between_members_as_percent_of_their_mean_size": 13.9}, "r²SCAN against HSE06": {"on_each_member's_sign": {"agree": 3, "disagree": 0}, "on_each_pair's_order": {"agree": 6, "disagree": 0}, "mean_difference": -0.33, "mean_absolute_difference_as_percent_of_the_mean_size": 17.5, "mean_absolute_difference_in_changes_between_members_as_percent_of_their_mean_size": 6.1}}}, {"quantity": "the mean of the two charges' relaxation energies, in eV", "methods_and_checks": ["DFT, in supercells of 120 to 224 sites, with the screened hybrid HSE06, r²SCAN with 1/ε∞ of exact exchange (DD-r²SCAN), the middle-range hybrid HISS and plain r²SCAN. Each has its own band edges and its own curves, along the line between the two charges' minima. A small v is a vacancy. These missed their lab check: 20 in HSE06, mostly in GaN, were too large by 0.17 eV on average (53% of their mean), as an offset and not a factor, though changes within a host were good to 28%."], "members": [{"member": "(+1/0)", "note": "It lies on the hexagonal site of Si. Its own record has further notes.", "HSE06": 0.34, "DD-r²SCAN": 0.34, "HISS": 0.48, "r²SCAN": 0.2}, {"member": "(0/-1)", "note": "It lies on the hexagonal site of Si. Its own record has further notes. In HSE06, DD-r²SCAN and HISS v_Si–F_i(-1) changes its electronic state on the way to the conduction band, probably as its remaining hole hops to the carrier's atom.", "r²SCAN": 0.24}, {"member": "(-1/-2)", "note": "It lies on the quasi-cubic site of Si. Its own record has further notes.", "HSE06": 0.38, "DD-r²SCAN": 0.41, "HISS": 0.49, "r²SCAN": 0.32}, {"member": "(-2/-3)", "note": "It lies on the quasi-cubic site of Si.", "HSE06": 0.42, "DD-r²SCAN": 0.45, "HISS": 0.52, "r²SCAN": 0.34}]}, {"quantity": "the classical barrier to capturing an electron, in eV, where the level is in the gap and the curves give one under 2.5", "methods_and_checks": ["DFT, in supercells of 120 to 224 sites, with the screened hybrid HSE06, r²SCAN with 1/ε∞ of exact exchange (DD-r²SCAN), the middle-range hybrid HISS and plain r²SCAN. Each has its own band edges and its own curves, along the line between the two charges' minima. A small v is a vacancy. These missed their lab check: half of 16 in HSE06 were 0.12 to 2.3 eV where the measured activation energy is under 0.09, so a high one doesn't show that the real capture is slow."], "members": [{"member": "(+1/0)", "note": "It lies on the hexagonal site of Si. Its own record has further notes. HSE06's is over 2.5."}, {"member": "(0/-1)", "note": "It lies on the hexagonal site of Si. Its own record has further notes. HSE06's is 0.6 to 1.2, by whether the extension is straight or follows the carrier's eigenvalue, whose 0.6 is usually the nearer. In HSE06 v_Si–F_i(-1) changes its electronic state on the way to the conduction band, probably as its remaining hole hops to the carrier's atom."}, {"member": "(-1/-2)", "note": "It lies on the quasi-cubic site of Si. Its own record has further notes. HSE06's, DD-r²SCAN's, HISS's and r²SCAN's rest on an extended curve.", "HSE06": 0.02, "DD-r²SCAN": 0.05, "HISS": 0.07, "r²SCAN": 0.01}, {"member": "(-2/-3)", "note": "It lies on the quasi-cubic site of Si.", "HSE06": 0.03, "DD-r²SCAN": 0.0, "HISS": 0.01, "r²SCAN": 0.08}]}, {"quantity": "the classical barrier to capturing a hole, in eV, where the level is in the gap and the curves give one under 2.5", "methods_and_checks": ["DFT, in supercells of 120 to 224 sites, with the screened hybrid HSE06, r²SCAN with 1/ε∞ of exact exchange (DD-r²SCAN), the middle-range hybrid HISS and plain r²SCAN. Each has its own band edges and its own curves, along the line between the two charges' minima. A small v is a vacancy. These missed their lab check: half of 16 in HSE06 were 0.12 to 2.3 eV where the measured activation energy is under 0.09, so a high one doesn't show that the real capture is slow."], "members": [{"member": "(+1/0)", "note": "It lies on the hexagonal site of Si. Its own record has further notes. HSE06's rests on an extended curve.", "HSE06": 0.0, "DD-r²SCAN": 0.0, "HISS": 0.0, "r²SCAN": 0.04}, {"member": "(0/-1)", "note": "It lies on the hexagonal site of Si. Its own record has further notes. HSE06's and DD-r²SCAN's rest on an extended curve."}, {"member": "(-1/-2)", "note": "It lies on the quasi-cubic site of Si. Its own record has further notes. HSE06's is over 2.5."}, {"member": "(-2/-3)", "note": "It lies on the quasi-cubic site of Si. HSE06's is over 2.5."}]}]}